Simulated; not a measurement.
{"formula": "Li4FeSiO6", "space_group": "C2", "property": "magnetic ground state among collinear orders", "method": {"name": "r²SCAN+U (U = 2.5 eV on Fe)", "program": "dft", "known_error": "On oxides and halides with a U in our tests, it told rightly whether a magnet has a net moment or is an antiferromagnet in 158 of 184, missed measured ordered moments by 0.3 μB on average, and gave an order to 10 of 11 that really have none. Its competing phases and elements may have used any of our builds. Put on one zero, their energies agreed within 0.13 meV per atom in nine of ten, but about one magnetic run in fifty ended in another state."}, "notes": ["The moments are spins alone, and a site's is that within a sphere whose radius is about 0.4 of its atom's shortest bond.", "In our tests on oxides, the gap in r²SCAN with a U missed measured ones by 0.5 eV on average, and was about as often too wide as too narrow."], "caution": "Some of these results are doubtful; see the notes after them.", "structure": {"cell": {"a": 4.825, "b": 8.33, "c": 4.953, "beta": 109.49}, "sites": [["Li", "2a", 0, 0, 0], ["Li", "2a", 0, 0.3221, 0], ["Li", "2a", 0, 0.6681, 0], ["Li", "2b", 0, 0.1627, 0.5], ["Fe", "2b", 0, 0.8297, 0.5], ["Si", "2b", 0, 0.4942, 0.5], ["O", "4c", 0.2092, 0.6543, 0.7189], ["O", "4c", 0.2345, 0.4834, 0.2856], ["O", "4c", 0.2439, 0.348, 0.719]], "relaxed_in": "r²SCAN+U (U = 2.5 eV on Fe)", "starting_structure": "a calculated one from the Open Quantum Materials Database"}, "values": {"magnetic_order": "antiferromagnetic", "kind_of_order_is_decided_in_this_method": false, "net_moment_μB_per_formula_unit": 0.0, "site_moments_μB": {"Fe": [1.85, -1.85]}, "list_of_orders": [{"order": "the ground state's order (spins opposed in none of the Fe–Fe pairs at 4.82 Å, all at 4.95 Å and all at 5.65 Å)", "energy_meV_per_magnetic_atom": -0.4}, {"order": "parallel spins", "energy_meV_per_magnetic_atom": 0}, {"order": "spins opposed in 1/3 of the Fe–Fe pairs at 4.82 Å, half at 4.95 Å and all at 5.65 Å", "energy_meV_per_magnetic_atom": 2.1}, {"order": "spins opposed in 2/3 of the Fe–Fe pairs at 4.82 Å, none at 4.95 Å and all at 5.65 Å", "energy_meV_per_magnetic_atom": 4.6}]}, "ground_state": {"method": "r²SCAN+U", "program": "dft", "energy_above_hull_meV_per_atom": 42}, "notes_on_the_results": {"notes": ["By their coarse meshes of k-points, the list's energies can be several meV off.", "The magnetic order is undecided, since the lowest states are too close to rank with confidence. One of them has a net moment of 2.0 μB per formula unit, and the values are for another. Spins are parallel out to 4.82 Å, and opposed in all of the Fe–Fe pairs at 4.95 Å and in all at 5.65 Å. The spins form alternating (001) layers, 4.7 Å apart.", "This is the lowest state found from 12 collinear starts. The list's distances and energies, per Fe, are from rougher runs with fewer k-points, on the structure relaxed from parallel spins. With the full k-points, and relaxed only where that promised a gain, this state lies 0.4 meV per Fe below parallel spins. Relaxing this order promised next to no gain, so its structure is the one to which the parallel start relaxed. The gap depends on the order: in r²SCAN+U and on the same k-points, another state, with a net moment of 2.0 μB per formula unit, has a gap that is 0.18 eV narrower. The list leaves out further states, from +4.7 up.", "The electrons with a U may settle in several states, and this is the lowest that a search found in this cell. With parallel spins, the high-spin state, with moments of up to 3.4 μB, lies 7 meV per atom higher."]}}